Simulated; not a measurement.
{"formula": "BiInSe3", "space_group": "R3m", "property": "self-trapping of a carrier as a small polaron", "of": {"carrier": "electron"}, "method": {"name": "r²SCAN+rVV10 supercell at one k-point, searched from several distortions in PBEsol, with the carrier's self-interaction avoided by taking its energy from an orbital of the distorted, neutral cell and its forces from a run with a twentieth of it", "program": "VASP 6.6.1, with our DFT code for the permittivities", "known_error": "In 34 cases in oxides and halides, of which only three were free holes, it agreed with measurement on whether a carrier traps itself."}, "notes": ["A starting distortion around a single atom was calculated for In and Bi, and for no other element.", "Only a few of the crystal's bonds and sites were distorted, so a trap elsewhere isn't ruled out.", "The values leave out spin–orbit coupling.", "The remaining notes are on the crystal's structure and ground state.", "The ground state's two gaps alone don't show whether spin–orbit coupling has inverted the bands.", "Without spin–orbit coupling, the gap in r²SCAN+rVV10 of a compound of Pb, Bi or Po can be far wider than the real one, as it is in PbTe and Bi₂Te₃.", "With spin–orbit coupling a gap in r²SCAN+rVV10 is usually too narrow, unless the bands are inverted, so it needn't be nearer the real one than the gap without."], "values": {"trapping_energy_eV": 0.0}, "structure": {"cell": {"a": 4.046, "c": 28.743}, "sites": [["Bi", "3a", 0, 0, 0], ["In", "3a", 0, 0, 0.2021], ["Se", "3a", 0, 0, 0.3886], ["Se", "3a", 0, 0, 0.5968], ["Se", "3a", 0, 0, 0.8232]], "relaxed_in": "r²SCAN+rVV10", "starting_structure": "a calculated one from the Materials Project"}, "ground_state": {"method": "r²SCAN+rVV10", "program": "our DFT code", "energy_above_hull_meV_per_atom": 4, "magnetic_order": "none"}, "notes_on_the_results": {"notes": ["The supercell has 50 atoms, and its images lie 10.7 Å apart. In that cell, at one mean-value k-point, away from Γ, VASP relaxed four starting distortions with PBEsol, in which none bound the electron, and then the likeliest of them with r²SCAN+rVV10. In r²SCAN+rVV10, at that k-point, the undistorted cell's lowest empty orbital is 41% on Se, 38% on In and 21% on Bi, counting only what lies within spheres about the atoms, which would miss much of it if it is s-like.", "No self-trapped electron was found. From the likeliest starting structure it spread too far to count as localised in both functionals, even when the forces that it exerts on the atoms were artificially increased. So the trapping energy is given as 0. A large polaron, wider than the cell, isn't ruled out."]}, "run_times": {"this_property": ["Our DFT code, r²SCAN single point, 2 runs (5 atoms): 8 s (100 k-points) and 16 s (392 k-points) on 4 vCPUs (AMD EPYC).", "Our DFT code, r²SCAN single point with band energies, 2 runs (5 atoms, 100 k-points): 12 s (bands at 59 k-points) and 13 s (bands at 33 k-points) on 4 vCPUs (AMD EPYC).", "Our DFT code, r²SCAN DFPT Γ-point phonons, permittivity and Born charges with their ground state (5 atoms, 200 k-points, further k-points of its own for the field's response): 36 s on 16 vCPUs (AMD EPYC)."]}}